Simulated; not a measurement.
{"formula": "Bi3CuS5", "space_group": "C2/m", "property": "electric field gradients and quadrupole couplings", "method": {"name": "r²SCAN", "program": "dft", "known_error": "In our tests on 74 crystals, 83 quadrupole couplings of various elements lay typically 10% from the measured ones, and within 25% four times in five, though small ones can be far off."}, "notes": ["The gradients are for atoms at rest. Vzz is the tensor's principal value of largest size. A coupling is the size of eQVzz/h, for the isotope's tabulated quadrupole moment Q (Stone, IAEA, INDC(NDS)-0833, 2021, and for Bi arXiv:2503.19488). A site's number counts its element's sites in the structure's order. The gradients are calculated with harder PAW data than usual, which can change the gradients at elements other than Bi by about a tenth.", "Spin–orbit coupling is left out, which can move the gradients at and beside Bi. In our tests it moved some heavy elements' by next to nothing, and Bi's in Bi₂Se₃ by over half.", "The remaining notes are on the crystal's structure and ground state.", "The ground state's two gaps alone don't show whether spin–orbit coupling has inverted the bands.", "r²SCAN puts Cu's and Ag's filled d levels too high, so such a compound's gap is typically 0.6 to 1.1 eV too narrow, and can close.", "With spin–orbit coupling a gap in r²SCAN is usually too narrow, unless the bands are inverted, so it needn't be nearer the real one than the gap without."], "structure": {"cell": {"a": 13.255, "b": 4.031, "c": 16.4, "beta": 94.68}, "sites": [["Bi", "4i", 0.0362, 0, 0.2781], ["Bi", "4i", 0.2264, 0, 0.6051], ["Bi", "4i", 0.2857, 0, 0.1041], ["Cu", "2a", 0, 0, 0], ["Cu", "2d", 0, 0.5, 0.5], ["S", "4i", 0.0623, 0, 0.8754], ["S", "4i", 0.1475, 0, 0.4395], ["S", "4i", 0.3327, 0, 0.7567], ["S", "4i", 0.3505, 0, 0.9608], ["S", "4i", 0.4281, 0, 0.3719]], "relaxed_in": "r²SCAN", "starting_structure": "a guess, made by putting other elements into another crystal's structure, and relaxing or resizing it with learned potentials"}, "values": {"sites": {"Bi1": {"Vzz_1e21_V_per_m2": -5.22, "asymmetry": 0.51, "Vzz_axis": "towards a neighbouring S", "isotope": "209Bi", "quadrupole_coupling_size_MHz": 53.3, "highest_NQR_line_MHz": 8.69}, "Bi2": {"Vzz_1e21_V_per_m2": 4.01, "asymmetry": 0.03, "Vzz_axis": "towards a neighbouring S", "isotope": "209Bi", "quadrupole_coupling_size_MHz": 40.9, "highest_NQR_line_MHz": 6.81}, "Bi3": {"Vzz_1e21_V_per_m2": -40.9, "asymmetry": 0.03, "Vzz_axis": "towards a neighbouring S", "isotope": "209Bi", "quadrupole_coupling_size_MHz": 417, "highest_NQR_line_MHz": 69.6}, "Cu1": {"Vzz_1e21_V_per_m2": -5.37, "asymmetry": 0.31, "isotope": "63Cu", "quadrupole_coupling_size_MHz": 28.5, "highest_NQR_line_MHz": 14.5}, "Cu2": {"Vzz_1e21_V_per_m2": -7.73, "asymmetry": 0.08, "isotope": "63Cu", "quadrupole_coupling_size_MHz": 41.1, "highest_NQR_line_MHz": 20.6}, "S1": {"Vzz_1e21_V_per_m2": 4.65, "asymmetry": 0.33, "isotope": "33S", "quadrupole_coupling_size_MHz": 7.81, "highest_NQR_line_MHz": 3.97}, "S2": {"Vzz_1e21_V_per_m2": -1.56, "asymmetry": 0.36, "isotope": "33S", "quadrupole_coupling_size_MHz": 2.62, "highest_NQR_line_MHz": 1.34}, "S3": {"Vzz_1e21_V_per_m2": -3.16, "asymmetry": 0.4, "isotope": "33S", "quadrupole_coupling_size_MHz": 5.3, "highest_NQR_line_MHz": 2.72}, "S4": {"Vzz_1e21_V_per_m2": 5.63, "asymmetry": 0.1, "isotope": "33S", "quadrupole_coupling_size_MHz": 9.45, "highest_NQR_line_MHz": 4.73}, "S5": {"Vzz_1e21_V_per_m2": -2.85, "asymmetry": 0.56, "isotope": "33S", "quadrupole_coupling_size_MHz": 4.79, "highest_NQR_line_MHz": 2.52}}}, "ground_state": {"method": "r²SCAN", "program": "dft", "energy_above_hull_meV_per_atom": 40, "magnetic_order": "none"}, "notes_on_the_results": {"notes": ["By Löwdin's projections, Bi1's p orbital along the axis of Vzz holds 0.73 electrons, and the two across it 0.72 each on average; Bi2's p orbital along the axis of Vzz holds 0.72 electrons, and the two across it 0.74 each on average; Bi3's p orbital along the axis of Vzz holds 0.81 electrons, and the two across it 0.72 each on average. These counts move charge from anions to cations, so they compare only between sites with like neighbours, and to about 0.03 electron. In our tests an imbalance of under 0.2 electron followed the gradient poorly."]}, "run_times": {"this_property": ["r²SCAN single point with electric field gradients (18 atoms, 90 k-points, 800 eV cutoff): 39 s on 16 vCPUs (AMD EPYC).", "r²SCAN single point (18 atoms, 90 k-points): 28 s on 16 vCPUs (AMD EPYC).", "Together these used 18 vCPU-minutes."]}}